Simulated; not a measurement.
{"formula": "NaSr2IO6", "space_group": "P2_1/c", "property": "elastic stiffness", "method": {"name": "r²SCAN, from the stresses under strains of about 1% with the atoms relaxed, at 0 K", "program": "dft", "known_error": "In our tests of r²SCAN on semiconductors and insulators without moments, the bulk modulus was typically 6% from the measured one (167 crystals), and the shear modulus 4%, mostly too high (57)."}, "notes": ["The constants are the independent ones, in Voigt's notation, with x along a and y in the plane of a and b.", "The first three moduli are a polycrystal's, as Hill's means of Reuss's and Voigt's bounds, and they give the sound speeds and the Debye temperature. The hydrostatic bulk modulus is a single crystal's, in the limit of zero pressure. The minimum conductivity is Cahill's estimate of what vibrations alone would carry in the same solid fully disordered, at high temperature, and isn't the crystal's.", "An elastically stable crystal can still have unstable vibrations.", "The values leave out spin–orbit coupling.", "The remaining notes are on the crystal's structure and ground state.", "The gap in r²SCAN is typically 20 to 30% too narrow, by our tests."], "values": {"bulk_modulus_GPa": 80.3, "shear_modulus_GPa": 46.8, "young_modulus_GPa": 117, "poisson_ratio": 0.26, "elastically_stable": true, "elastic_constants_GPa": {"C11": 149, "C12": 58.8, "C13": 56.9, "C22": 110, "C23": 42.9, "C33": 158, "C44": 53.4, "C55": 50.1, "C66": 49.3, "C15": -1.0, "C25": 7.5, "C35": -7.7, "C46": 3.4}, "density_g_per_cm3": 5.14, "hydrostatic_bulk_modulus_GPa": 79.0, "bulk_modulus_bounds_GPa": [79.0, 81.6], "shear_modulus_bounds_GPa": [45.7, 47.8], "universal_anisotropy_index": 0.26, "bulk_over_shear_modulus": 1.72, "young_moduli_along_x_y_z_GPa": [110, 82.3, 129], "linear_compressibilities_along_x_y_z_per_TPa": [2.9, 6.14, 3.61], "longitudinal_sound_speed_km_per_s": 5.27, "transverse_sound_speed_km_per_s": 3.02, "mean_sound_speed_km_per_s": 3.35, "debye_temperature_K": 418, "minimum_lattice_thermal_conductivity_W_per_m_K": 1.1}, "structure": {"cell": {"a": 5.753, "b": 5.814, "c": 9.958, "beta": 125.25}, "sites": [["Na", "2a", 0, 0, 0], ["Sr", "4e", 0.2567, 0.0376, 0.7492], ["I", "2d", 0.5, 0, 0.5], ["O", "4e", 0.203, 0.0211, 0.2752], ["O", "4e", 0.274, 0.6891, 0.0348], ["O", "4e", 0.3568, 0.2386, 0.0413]], "relaxed_in": "r²SCAN", "starting_structure": "a calculated one from the Materials Project"}, "ground_state": {"method": "r²SCAN", "program": "dft", "energy_above_hull_meV_per_atom": 0, "magnetic_order": "none"}, "notes_on_the_results": {"notes": ["The remaining notes are on the crystal's structure and ground state.", "An estimate puts this formula's other structure higher. It rests on a stored DFT result in the DFT code's r²SCAN+rVV10, shifted by a fit to the scale of the DFT code's r²SCAN. Only the shift depends on a structure that a learned potential relaxed."]}, "run_times": {"this_property": ["r²SCAN relaxation in a fixed cell for the elastic constants, 9 runs (20 atoms, 72 k-points): from 12 s (1 step) to 29 s (4 steps) on 16 vCPUs, summing to 3.0 min."]}}